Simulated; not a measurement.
{"formula": "La2Cu3ZnGe4", "space_group": "P-4m2", "property": "orbital make-up of the electronic states", "method": {"name": "r²SCAN, with Löwdin's projections of the states", "program": "our DFT code", "known_error": "In our tests on 61 crystals, our DFT code and VASP agreed within 0.05 eV on a centre and 1 point on a share nine times in ten, but another choice of orbitals often changes a share by 10 to 60% of itself, and typically moves a centre by 0.1 eV, or by 0.3 for an early metal's d and 0.7 for a metal's p."}, "notes": ["Our DFT code projects the states on free atoms' orbitals, made orthogonal by Löwdin's method, and our own script averages over energy, so counts and shares are approximate.", "A shell's centre is the mean energy of the middle 80% of its filled states, over all its element's atoms, and its marks are the means around their 10% and 90% points. Its count includes its share of the bonds, so a formally empty shell has one too.", "In our tests against measurement (in arXiv:1505.05245 and arXiv:2007.11150), r²SCAN put the d states of Zn and Cd 1.6 to 3.2 eV too high.", "Energies are from the Fermi level, and states are counted down to −12 eV, or −17 for La 5d, Zn 3d, Ge 4s and Ge 4p. A shell may have gaps between its marks, so its centre is a mean and needn't be a level. Weight in a distant band can pull a mark far out, and the centre too.", "Densities of states are of both spins, and are converged to about 5%, except beside narrow peaks and in dips. Those at the Fermi level are averaged over about 0.1 eV, so beside a steep edge they take in its tail.", "The rest of the states lies in shells that aren't named, such as most elements' outer s, or in no orbital, as between the atoms. Most metals' empty p shells aren't projected on, so their neighbours' counts and shares take in part of that weight.", "The d shell of La is wide enough to take in part of the neighbours' states, so its weight in the filled states and at the Fermi level can be too high.", "The f shell of La is empty in the free atom, so its count is mixed in from other states, and its weight in the filled states and at the Fermi level depends much on the projection."], "values": {"filled_shells": {"La 5d": {"electrons_per_atom": 2.3, "centre_eV": -2.79, "lower_mark_eV": -8.3, "upper_mark_eV": -0.5}, "La 4f": {"electrons_per_atom": 0.2, "centre_eV": -1.8, "lower_mark_eV": -5.4, "upper_mark_eV": -0.2}, "Cu 3d": {"electrons_per_atom": 9.7, "centre_eV": -3.48, "lower_mark_eV": -4.4, "upper_mark_eV": -2.3}, "Zn 3d": {"electrons_per_atom": 9.9, "centre_eV": -7.67, "lower_mark_eV": -8.0, "upper_mark_eV": -7.4}, "Ge 4s": {"electrons_per_atom": 1.5, "centre_eV": -8.68, "lower_mark_eV": -10.6, "upper_mark_eV": -3.2}, "Ge 4p": {"electrons_per_atom": 3.1, "centre_eV": -3.02, "lower_mark_eV": -6.2, "upper_mark_eV": -0.8}}, "states_at_the_fermi_level_per_eV_per_atom": 0.28, "mean_states_per_eV_per_atom_in_ranges_from_the_fermi_level": {"−1.5 to 0 eV": 0.43, "−0.3 to 0 eV": 0.32, "0 to 0.3 eV": 0.24, "0 to 1.5 eV": 0.26}, "shares_at_the_fermi_level_percent": {"Ge 4p": 43, "La 5d": 26, "Cu 3d": 12, "La 4f": 6, "Ge 4s": 4, "the rest": 7}, "states_at_the_fermi_level_per_eV_per_atom_of_its_element": {"La 5d": 0.37, "La 4f": 0.088, "Cu 3d": 0.11, "Zn 3d": 0.013, "Ge 4s": 0.027, "Ge 4p": 0.3}}, "structure": {"cell": {"a": 4.263, "c": 10.129}, "sites": [["La", "2g", 0, 0.5, 0.2514], ["Cu", "1a", 0, 0, 0], ["Cu", "2g", 0, 0.5, 0.6245], ["Zn", "1b", 0.5, 0.5, 0], ["Ge", "1c", 0.5, 0.5, 0.5], ["Ge", "1d", 0, 0, 0.5], ["Ge", "2g", 0, 0.5, 0.8639]], "relaxed_in": "r²SCAN", "starting_structure": "a calculated one from the Alexandria database"}, "ground_state": {"method": "r²SCAN", "program": "our DFT code", "energy_above_hull_meV_per_atom": 5, "magnetic_order": "none"}, "notes_on_the_results": {"notes": ["Within 1.5 eV of the Fermi level the density of states, per eV and atom and averaged over about 0.1 eV, is highest (0.65) at the lower end of that range. Within 1.5 eV of the Fermi level it is lowest (0.16) at +1.00 eV."]}, "run_times": {"this_property": ["Our DFT code, r²SCAN single point with density of states (10 atoms, 256 k-points, 1,792-point k-mesh for the density of states): 33 s on 16 vCPUs (AMD EPYC)."]}}